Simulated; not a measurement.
{"formula": "Gd5As2O10Br", "space_group": "C2/m", "property": "relaxed structure and formation energy", "method": {"name": "r²SCAN", "program": "dft", "known_error": "On oxides and halides in our tests, it missed measured formation enthalpies by 0.07 eV per atom and volumes by 1% on average. Its competing phases and elements may have used any of our builds. Put on one zero, their energies agreed within 0.13 meV per atom in nine of ten, but about one magnetic run in fifty ended in another state."}, "notes": ["A learned potential took the relaxation's first steps, and DFT finished it. No distortion of lower symmetry was looked for, except any that an order of spins or orbitals brings, so the crystal may be unstable against one.", "The hull is built from a list of measured and predicted phases of these elements, in the same method. Most of those were relaxed by a learned potential and then loosely by DFT, which in a few left the potential's cell as it was.", "A label such as Gd1 counts that element's sites, in the structure's order.", "Our list of phases has no other structure of this formula, so none was compared.", "Its gap is called direct or indirect in the zone of the magnetic cell, which is twice as large as the crystal's primitive cell and folds its bands.", "The gap in r²SCAN is typically 20 to 30% too narrow, by our tests.", "r²SCAN can choose the wrong magnetic order, or give one to a crystal that really has none."], "values": {"formation_energy_eV_per_atom": -3.039, "energy_above_hull_meV_per_atom": 0, "cohesive_energy_eV_per_atom": 6.13, "band_gap_eV": 3.48, "gap_is_direct": false, "least_direct_gap_eV": 3.51, "density_g_per_cm3": 7.16, "volume_Å3_per_atom": 15.16, "magnetic_order": "antiferromagnetic", "kind_of_order_is_decided_in_this_method": true, "net_moment_μB_per_formula_unit": 0.0, "dimensions_of_bonding": 3, "is_polar": false, "nearest_neighbours_Å": {"As–O": 1.75, "Gd–O": 2.24, "O–Br": 3.18}, "neighbours": {"Gd1": "8 O (4 at 2.39 and 4 at 2.48 Å) [GdO₈ cube]", "Gd2": "6 O (2 at 2.28, 2 at 2.31 and 2 at 2.46 Å) and 1 Br at 3.43 Å", "Gd3": "6 O at 2.24 to 2.51 Å and 2 Br at 3.37 Å", "As": "3 O (1 at 1.75 and 2 at 1.80 Å) [AsO₃ trigonal pyramid]", "O1": "1 As at 1.75 Å and 2 Gd at 2.27 and 2.51 Å", "O2": "4 Gd at 2.24 to 2.39 Å", "O3": "1 As at 1.80 Å and 3 Gd (1 at 2.45, 1 at 2.46 and 1 at 2.48 Å)", "Br": "4 O at 3.18 Å and 6 Gd (4 at 3.37 and 2 at 3.43 Å)"}, "shortest_distances_of_other_pairs_Å": {"Gd–As": 3.32, "Gd–Gd": 3.58}, "lowest_mixture_of_other_formulas": [{"formula": "Gd3O4Br", "space_group": "Cmcm", "share_of_atoms": 0.444, "formation_energy_eV_per_atom": -3.523, "structure_is_by_analogy": true}, {"formula": "GdAsO4", "space_group": "I4_1/a", "share_of_atoms": 0.4, "formation_energy_eV_per_atom": -2.568, "structure_is_from": "the Materials Project"}, {"formula": "Gd2O3", "space_group": "Ia-3", "share_of_atoms": 0.111, "formation_energy_eV_per_atom": -3.722, "structure_is_from": "the Materials Project"}, {"formula": "As", "share_of_atoms": 0.044}], "energy_above_that_mixture_meV_per_atom": -33}, "structure": {"cell": {"a": 12.191, "b": 5.601, "c": 8.902, "beta": 116.11}, "sites": [["Gd", "2a", 0, 0, 0], ["Gd", "4i", 0.2554, 0, 0.877], ["Gd", "4i", 0.4995, 0, 0.7095], ["As", "4i", 0.217, 0, 0.3907], ["O", "4i", 0.3637, 0, 0.4002], ["O", "8j", 0.1197, 0.2533, 0.9135], ["O", "8j", 0.1424, 0.2362, 0.2427], ["Br", "2c", 0, 0, 0.5]], "relaxed_in": "r²SCAN", "before_relaxation": {"source": "a guess, made by putting other elements into another crystal's structure, and relaxing or resizing it with learned potentials", "space_group": "C2/m", "cell": {"a": 12.157, "b": 5.607, "c": 8.893, "beta": 115.74}, "sites": [["Gd", "2a", 0, 0, 0], ["Gd", "4i", 0.2558, 0, 0.8774], ["Gd", "4i", 0.4995, 0, 0.7095], ["As", "4i", 0.2167, 0, 0.3915], ["O", "4i", 0.3643, 0, 0.4017], ["O", "8j", 0.1195, 0.2537, 0.9129], ["O", "8j", 0.143, 0.236, 0.2426], ["Br", "2c", 0, 0, 0.5]]}}, "notes_on_the_results": {"notes": ["Through its 8 O, Gd1 shares edges with 10 Gd and 2 As. Through its 6 O and 1 Br, Gd2 shares edges with 9 Gd, and corners with 3 Gd and 2 As. Through its 6 O and 2 Br, Gd3 shares a face with 1 Gd, edges with 6 Gd, and corners with 6 Gd and 4 As. Through its 3 O, As shares an edge with 1 Gd, and corners with 6 Gd.", "The formation energy is relative to ferromagnetic hcp Gd, black As (not its usual form), O₂ molecules and solid Br₂.", "The relaxed crystal is itself among the listed phases, one built by analogy with a form of Nd₅As₂O₁₀Cl."]}, "run_times": {"relaxation_and_ground_state": ["The learned potential PET-OMat, first guess at the structure, which DFT may not use (18 atoms): 12 s on 4 vCPUs (AMD EPYC).", "r²SCAN single point, 15 runs (18 atoms, spin-polarised): from 16 s to 50 s (both of those: 45 k-points, light settings) on 4 vCPUs, summing to 6.6 min.", "r²SCAN single point, 24 runs (spin-polarised): from 8 s (36 atoms, 25 k-points, light settings) to 48 s (36 atoms, 98 k-points) on 16 vCPUs, summing to 7.2 min.", "r²SCAN relaxation (18 atoms, 45 k-points, spin-polarised, 6 steps): 11 s on 16 vCPUs (AMD EPYC).", "r²SCAN single point with band energies, 3 runs (36 atoms, 98 k-points, spin-polarised): from 35 s (bands at 20 k-points) to 54 s (bands at 15 k-points) on 16 vCPUs, summing to 2.2 min.", "Together these used 3.0 vCPU-hours."]}}